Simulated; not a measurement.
{"formula": "GeS2", "space_group": "P4_2/nmc", "property": "electronic permittivity and Born charges", "method": {"name": "HSE06 perturbation theory, with the ions held, on the structure from r²SCAN+rVV10", "program": "dft", "known_error": "In our tests of HSE06 on 19 crystals without moments, the electronic permittivity was typically 2% from the measured one, and at worst 35% too low."}, "notes": ["Those differ slightly, which adds to the error of any difference between the runs, and can by itself fail a check.", "The indices and the reflectance, at normal incidence, hold well below the gap and above the vibrations, and the polarisability is by Clausius and Mossotti's relation. A single permittivity is a mean over directions, and the single index and the reflectance follow from the mean electronic permittivity. The principal indices are listed lowest first, and the birefringence is their spread.", "Tensors have x along a and y in the plane of a and b, and a Born tensor is that of the atom at its site's listed position, with a row for each direction of the field.", "The structure's stability wasn't tested in HSE06.", "The remaining notes are on the crystal's structure and ground state.", "A real form can lie above another if it is made at high pressure or temperature. DFT can also misrank two forms, as r²SCAN puts rutile above anatase, and hcp Co above bcc.", "The gap in r²SCAN+rVV10 is typically 20 to 30% too narrow, by our tests."], "caution": "The crystal's structure or ground state is in some doubt; see the notes after the results.", "values": {"electronic_permittivity": 5.4, "refractive_index": 2.32, "principal_refractive_indices": [2.164, 2.399, 2.399], "birefringence": 0.235, "reflectance_below_the_gap": 0.159, "electronic_polarisability_Å3_per_formula_unit": 9.44, "electronic_permittivity_tensor": [[5.75, 0, 0], [0, 5.75, 0], [0, 0, 4.68]], "born_charges_e": [{"site": "Ge", "mean": 2.8, "tensor": [[3.44, 0, 0], [0, 3.44, 0], [0, 0, 1.54]]}, {"site": "S", "mean": -1.4, "tensor": [[-0.86, 0, 0], [0, -2.57, 0], [0, 0, -0.77]]}]}, "measured": ["Measured on GeS2 (amorphous): refractive index 2.2 (at 589 nm).", "Measured on GeS2 (amorphous): refractive index 2.1635 (at 532 nm)."], "structure": {"origin_choice": 2, "cell": {"a": 3.476, "c": 11.006}, "sites": [["Ge", "2a", 0.75, 0.25, 0.75], ["S", "4d", 0.25, 0.25, 0.1221]], "relaxed_in": "r²SCAN+rVV10", "starting_structure": "a calculated one from the Materials Project"}, "ground_state": {"method": "r²SCAN+rVV10", "program": "dft", "energy_above_hull_meV_per_atom": 26, "magnetic_order": "none"}, "notes_on_the_results": {"notes": ["The remaining notes are on the crystal's structure and ground state.", "The crystal lies 26 meV per atom above another structure of this formula, a measured one (COD 1528803) in space group I-42d, whose strongest bonds, judged by their lengths, form a three-dimensional network."]}, "run_times": {"this_property": ["HSE06 single point (6 atoms, 32 k-points): 6 s on 16 vCPUs (AMD EPYC).", "HSE06 DFPT permittivity and Born charges with their ground state (6 atoms, 32 k-points): 1.8 min on 16 vCPUs (AMD EPYC).", "HSE06 DFPT permittivity and Born charges with their ground state (6 atoms, 128 k-points, 128-point k-mesh for the field's response in a reduced basis, 896-point k-mesh for the sum of the electric susceptibility, 48-point k-mesh for the exact exchange in that response): 12 min on 32 vCPUs (AMD EPYC).", "r²SCAN DFPT permittivity and Born charges with their ground state (6 atoms, 32 k-points): 26 s on 4 vCPUs (AMD EPYC).", "r²SCAN DFPT permittivity and Born charges with their ground state (6 atoms, 128 k-points, 432-point k-mesh for the density and further k-points of its own for the field's response): 62 s on 4 vCPUs (AMD EPYC).", "Together these used 7.1 vCPU-hours."]}}